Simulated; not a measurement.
{"formula": "Ba3S4I2", "space_group": "C2/c", "property": "point defect", "of": {"defect": "interstitial H"}, "method": {"name": "r²SCAN+rVV10 supercell at one k-point, searched from several starting structures in PBEsol, corrected for its size, and set against HSE06's band edges", "program": "VASP 6.6.1, with our DFT code for the band edges and the permittivity, and pydefect 0.10.1 for the correction"}, "notes": ["Charges from +1 to −1 were calculated, in a supercell of 54 atoms whose images lie 10.1 Å apart. There, at one mean-value k-point, away from Γ, VASP relaxed twelve defect structures with PBEsol, and then, with r²SCAN+rVV10, the best at each charge that the defect held. A relaxation stops, often at its first step in the second functional, once it is predicted to gain under 4 meV more in the first or 8 meV in the second, and that gain is counted. One that runs out of steps may have up to 50 meV left. The size correction (after Kumagai and Oba) uses a static permittivity of 8.4 to 9.7 by axis.", "Only its likeliest places were calculated, so a lower one may have been missed. Only the nearest neighbours are listed, so longer bonds may be left out. HSE06 often makes so wide a gap too narrow, by a few tenths of an eV or, in the widest, by over 2 eV, so levels may lie further from one edge or both than is given, and one just inside the true gap may be missed. The edges' error also passes into the formation energies of charged states, and of those with a shallow or localised carrier.", "The remaining notes are on the crystal's structure and ground state.", "The gap in r²SCAN+rVV10 is typically 20 to 30% too narrow, by our tests."], "values": {"host_band_gap_eV": 3.25, "stable_charges": [1, -1], "transition_levels": [{"charges": "+1/-1", "above_valence_band_eV": 1.18, "below_conduction_band_eV": 2.07}], "formation_energy_with_fermi_level_at_valence_band_top_eV": {"+1": 0.22, "0": 1.56, "-1": 2.58}, "formation_energy_with_fermi_level_in_mid_gap_eV": 0.95, "growth_for_these_energies": {"favours_the_defect": "most", "chemical_potentials_from_elements_at_0_K_eV": {"H": -0.71}, "in_equilibrium_with": ["H₂ gas at 1000 K and 1 bar"]}, "capture_of_a_carrier": {"charge_before": 1, "captures": "electron", "zero_phonon_line_eV": 1.91, "relaxation_energy_eV": 1.44, "mean_phonon_energy_meV": 45, "huang_rhys_factor": 32.0, "classical_barrier_to_nonradiative_capture_eV": 0.04, "emission_peak_if_radiative_eV": null, "emission_width_at_300_K_eV": null}}, "structure": {"cell": {"a": 14.568, "b": 10.126, "c": 8.216, "beta": 101.91}, "sites": [["Ba", "4e", 0, 0.1776, 0.25], ["Ba", "8f", 0.1725, 0.4114, 0.7408], ["S", "8f", 0.0335, 0.4078, 0.9959], ["S", "8f", 0.2014, 0.2901, 0.4001], ["I", "8f", 0.1328, 0.0983, 0.9239]], "relaxed_in": "r²SCAN+rVV10", "starting_structure": "a calculated one from the Open Quantum Materials Database"}, "ground_state": {"method": "r²SCAN+rVV10", "program": "our DFT code", "energy_above_hull_meV_per_atom": 0, "magnetic_order": "none"}, "notes_on_the_results": {"notes": ["Aligned by the mean electrostatic potential, HSE06's valence-band top lies 0.44 eV below r²SCAN+rVV10's, and its conduction-band bottom 0.33 eV above r²SCAN+rVV10's, whose gap is 2.48 eV with the supercell's settings. These values leave out spin–orbit coupling, which hardly changes the ground state's gap. Unless it is said below, a deep level stays put while those edges move, so its depth changes by that edge's shift.", "The level (+1/−1) takes more than one electron at once (negative U), and there the charge 0 lies 0.16 eV higher.", "At a charge of +1, it has 1 S at 1.40 Å. At a charge of −1, it has 1 S at 1.37 Å.", "At a charge of +1 the defect can capture an electron from the conduction-band bottom, which frees 1.91 eV. The atoms then move, by 5.1 amu^½ Å in mass-weighted distance, and give 1.44 eV to phonons, so the emission peaks at 0.47 eV. Of that relaxation, 0.14 eV is the correction for the cell's size, mostly for the ions' polarisation beyond it. The motion and its forces are only those within the cell. By the forces that set off that motion, the phonons' mean energy is 45 meV, and so the Huang–Rhys factor is 32. That makes the band 0.60 eV wide at half its height in the cold, and 0.72 eV at 300 K. The two states' parabolas cross 0.04 eV up, which is the classical barrier to capture without light. Any error in HSE06's gap passes into these energies. This capture is at the level (+1/0), 1.34 eV above the valence-band top and 1.91 eV below the conduction-band bottom. That isn't among the levels above, since the state at a charge of 0 misses being stable by 0.16 eV where it comes nearest. In that state, with one unpaired electron and 87% of the atoms' spin on two S, it has 1 S at 1.37 Å. Stiff modes rule the phonons' mean energy, so the Huang–Rhys factor is a lower bound. By these energies so much of what the capture frees goes to phonons that it would hardly give light, so its peak and width are only for information. The electron is taken from its band's edge, though by this method it first traps itself in this crystal, by 1.12 eV, which would lower the zero-phonon line by as much. In our tests in GaN, this method's emission peaks were 0.15 to 0.9 eV too low.", "H is bonded at −1 as it is at +1, so it isn't a hydride there, and the two electrons are on the host.", "H₂ is taken as no richer than at 1000 K and 1 bar, and all else is at 0 K. Steam and hydrogen's other gaseous compounds are counted only as solids at 0 K, so in a crystal that hydrogen reduces easily the true formation energy is higher. With the Fermi level less than 0.67 eV below the conduction-band bottom its energy is below zero, so it would form until it had pushed the Fermi level back."], "on_the_method": {"known_error": "This sort of defect wasn't checked systematically, but donors' levels deeper than 0.1 eV were 0.4 eV from measured ones on average, and anion vacancies' 0.6 eV; formation energies were 0.5 eV off for Schottky and Frenkel pairs, nearly all in halides, and a like calculation of neutral oxygen vacancies was 0.8 eV off."}}, "run_times": {"this_property": ["Our DFT code, r²SCAN single point (18 atoms, 18 k-points): 14 s on 4 vCPUs (AMD EPYC).", "Our DFT code, r²SCAN single point (18 atoms, 72 k-points): 11 s on 16 vCPUs (AMD EPYC).", "Our DFT code, r²SCAN single point with band energies, 3 runs (18 atoms, 18 k-points): from 10 s (bands at 17 k-points) to 17 s (bands at 68 k-points) on 16 vCPUs (AMD EPYC), summing to 41 s.", "Our DFT code, HSE06 single point with band energies (18 atoms, 18 k-points, bands at 2 k-points): 2.5 min on 32 vCPUs (AMD EPYC).", "Our DFT code, r²SCAN single point with band energies (18 atoms, 36 k-points, bands at 4 k-points): 23 s on 4 vCPUs (AMD EPYC).", "Our DFT code, r²SCAN DFPT Γ-point phonons, permittivity and Born charges with their ground state (18 atoms, 30 k-points, further k-points of its own for the field's response): 71 s on 16 vCPUs (AMD EPYC).", "pydefect, finite-size charge corrections, 13 runs: 2 to 3 s each on 4 vCPUs (AMD EPYC), summing to 29 s.", "Its runs, timed or not, include those on the perfect crystal, and any on an element, but not those behind its hull of competing phases."]}}